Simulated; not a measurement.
{"material": "amorphous SiO₂/largely crystalline HfO₂ with an oxide layer of 75% Ge and 25% Po", "family": "dipole layers between amorphous silica and largely crystalline hafnia", "design": {"dopant": "Po", "codopant": "Ge", "share": 75}, "added_cations_1e14_per_cm2": {"Ge": 5.44, "Po": 1.81}, "method": "Learned potentials made this structure. NEP89 quenched the two films, and PET-MAD relaxed them, and then, with every mass set to 25 u, melted the middle of the stack at 5000 K, held it at 3200 K for 4.5 ps, cooled it to 1400 K in 9 ps and then to 100 K, and relaxed it. r²SCAN at 500 eV (PAW, Γ point, dipole correction) then relaxed it for up to 12 steps, towards 0.12 eV/Å. Atoms tagged 0 stayed where the potentials put them, and those tagged 2 moved as one body. The undoped stacks' and crystalline oxides' values were calculated beforehand in the DFT code, with the same PAW files. A threshold shift is the vacuum step of a blank, which is the same stack with a layer of HfO₂, less this stack's.", "check_against_measurements": "This method missed its check: for six elements, differences between mean shifts were 0.32 V off, where 0.25 was allowed and predicting no change gives 0.44. That supports a large change's direction, and not its size. The other quantities are unchecked. No measured shift was compared for Ge. No measured shift was compared for Po.", "limits": "There is no silicon channel, gate metal or fixed charge, and the layer was put at the interface by hand. The potentials have no explicit long-range electrostatics. PET-MAD's energies favour large dipoles more than r²SCAN's do, so it probably exaggerates differences between layers. The slab's free faces can set its gap. The melt's height is fixed by an assumed volume for each oxide, which the added thickness mostly repeats.", "note": "This is one small glass. Its step scatters from glass to glass by 0.6 to 1.2 V, depending on the layer, so only the mean of many is a prediction. A state's shares are as the DFT code divides it among the atoms, and another division would give other shares.", "zero_of_the_shifts": "The blank only adds HfO₂ to HfO₂, which should shift nothing, yet its vacuum step lies 0.26 ± 0.05 V from that of the stack with no layer, for an unknown cause. So the zero of these shifts is unsure by about that much, and those from the blank were mostly more negative than the measured ones.", "threshold_shift_of_all_cells_V": {"mean": -0.609, "standard_error": 0.074, "cells": 126, "mean_from_the_stack_with_no_layer": -0.348}, "r2SCAN": {"vacuum_step_hafnia_less_silica_eV": -0.772, "slab_gap_eV": 3.116, "highest_filled_state_shares": {"O": 0.95, "Si": 0.0, "Hf": 0.03, "Ge": 0.01, "Po": 0.0}, "lowest_empty_state_shares": {"O": 0.47, "Si": 0.04, "Hf": 0.0, "Ge": 0.02, "Po": 0.47}, "threshold_shift_V": -0.33, "largest_force_left_eV_per_angstrom": 0.14, "dopants": {"Ge": {"effective_coordination_number": 4.22, "oxygen_bond_angstrom": 1.777, "share_of_its_oxygens_on_Si": 0.33, "share_of_its_oxygens_on_Hf": 0.38}, "Po": {"effective_coordination_number": 2.91, "oxygen_bond_angstrom": 2.016, "share_of_its_oxygens_on_Si": 0.5, "share_of_its_oxygens_on_Hf": 0.0}}, "Si_O_Si_bridges": 43, "oxygens_on_one_Si": 10, "O_O_bonds": 0}, "structure_from_the_learned_potentials": {"cell_angstrom": [10.5, 10.5, 29.0], "elements": "O Si O Si O O Si Si O Si O Si O O O O Si O O O O Si Si O O O Si O O O O O Si O O O O Si O O O O Si O O Si Si Si O O O Si O O Si O O O O O O Si Si O O O O O Si Si Si Si O O O O O Hf O Hf O Hf O O O O Hf O O O Hf O O O Hf Hf O O O O O Hf O O O Hf O O O O O Hf Hf Hf Hf Hf Hf O O Hf O O O O Hf Hf O Hf O O Hf O Hf O O O O Hf Hf Hf O O O O O O O O O Ge O Ge O O O Ge O Po O Po O Ge O Ge O O Ge O", "tags": "110001111000001110101000011001101010100010010100000011001001111111111100121211121111221212211211111221221222122112122122212212122222111122121211111111111111111111111111", "positions_angstrom": [[5.952, 1.816, 14.076], [10.012, 0.699, 13.676], [5.775, 4.204, 5.391], [0.482, 7.724, 6.035], [7.397, 4.171, 7.401], [2.65, 3.655, 9.843], [6.887, 1.255, 10.456], [6.298, 6.042, 12.348], [9.955, 7.959, 11.911], [7.151, 4.893, 5.954], [1.87, 5.605, 8.27], [2.647, 4.184, 8.28], [4.549, 8.046, 6.292], [10.038, 4.964, 7.266], [6.808, 2.537, 9.462], [7.162, 7.85, 9.767], [5.711, 7.048, 9.741], [0.224, 9.252, 5.49], [8.212, 1.618, 11.359], [6.677, 8.81, 7.405], [0.73, 0.522, 14.698], [1.114, 0.074, 5.943], [10.056, 5.0, 5.635], [2.691, 8.866, 8.196], [0.391, 0.531, 7.311], [1.59, 6.418, 11.977], [1.496, 5.404, 13.224], [0.072, 7.45, 7.61], [1.223, 1.496, 5.162], [10.434, 6.272, 9.863], [3.445, 10.288, 10.183], [8.544, 4.627, 5.13], [3.039, 8.785, 9.747], [0.797, 4.043, 5.154], [3.427, 2.857, 14.697], [3.434, 2.932, 5.446], [6.994, 10.384, 9.616], [5.918, 7.465, 6.924], [4.088, 4.281, 7.545], [10.306, 6.548, 5.152], [0.341, 2.812, 18.272], [8.363, 1.619, 7.496], [0.286, 5.98, 8.291], [0.376, 2.884, 11.076], [2.669, 10.062, 5.996], [0.615, 7.253, 11.015], [9.507, 0.617, 8.118], [7.537, 9.067, 8.751], [5.611, 6.534, 8.216], [2.092, 7.518, 5.983], [8.942, 9.605, 8.223], [4.738, 3.371, 6.349], [9.486, 2.217, 13.839], [9.961, 1.105, 9.557], [7.131, 2.637, 7.886], [1.788, 3.089, 7.408], [1.637, 8.35, 10.403], [5.706, 2.26, 7.119], [6.842, 6.506, 5.987], [2.228, 4.564, 16.53], [5.475, 1.181, 11.313], [9.844, 1.599, 11.061], [8.791, 5.537, 13.631], [8.664, 7.035, 14.29], [2.926, 1.793, 11.692], [5.764, 5.853, 10.818], [7.469, 0.355, 18.31], [4.365, 7.9, 10.06], [3.961, 0.511, 11.507], [1.981, 3.082, 11.219], [1.808, 2.898, 5.77], [3.081, 8.616, 6.63], [7.933, 1.714, 15.923], [2.097, 8.989, 23.866], [9.028, 5.394, 20.208], [5.598, 8.987, 23.861], [7.232, 8.293, 18.411], [0.413, 6.948, 19.763], [0.28, 5.508, 18.351], [3.848, 2.59, 23.428], [5.468, 2.768, 19.662], [3.75, 1.6, 19.634], [4.635, 5.054, 16.27], [5.748, 10.338, 16.203], [3.85, 4.059, 22.037], [7.35, 4.058, 22.046], [5.83, 4.293, 18.225], [2.106, 6.546, 23.81], [1.991, 5.42, 20.247], [0.347, 4.062, 22.049], [7.347, 2.585, 23.432], [2.407, 5.943, 14.421], [5.657, 0.211, 20.174], [9.097, 6.545, 23.817], [3.755, 6.531, 19.712], [0.376, 1.606, 19.841], [4.564, 8.221, 18.954], [3.088, 2.548, 17.783], [3.883, 4.791, 18.71], [2.101, 3.738, 23.857], [7.352, 1.333, 21.846], [5.744, 9.742, 18.309], [3.856, 6.588, 21.851], [0.34, 1.336, 21.851], [9.547, 3.98, 16.441], [5.6, 5.177, 22.334], [0.345, 9.308, 22.052], [7.35, 6.586, 21.855], [7.453, 3.062, 18.235], [3.846, 9.307, 22.045], [9.096, 3.737, 23.866], [9.192, 4.125, 18.432], [1.878, 4.164, 18.566], [3.849, 7.839, 23.438], [2.517, 9.102, 18.487], [0.347, 7.841, 23.445], [9.098, 5.178, 22.341], [1.994, 0.16, 19.992], [5.599, 1.294, 23.798], [7.348, 7.838, 23.442], [3.846, 1.333, 21.846], [9.322, 0.159, 20.097], [7.35, 9.305, 22.047], [5.599, 6.543, 23.811], [9.019, 9.378, 18.532], [0.346, 2.59, 23.436], [7.444, 5.527, 18.099], [5.599, 10.421, 22.328], [0.35, 6.588, 21.86], [9.096, 8.989, 23.87], [2.096, 10.425, 22.334], [5.595, 3.736, 23.858], [7.508, 6.71, 19.723], [2.225, 7.863, 20.107], [7.884, 5.695, 12.27], [4.186, 7.689, 15.374], [2.096, 1.298, 23.802], [9.096, 10.425, 22.335], [7.325, 1.723, 19.748], [2.101, 5.178, 22.336], [0.46, 8.602, 18.519], [9.094, 1.295, 23.809], [2.113, 9.664, 16.625], [5.711, 5.686, 20.121], [3.952, 10.028, 12.795], [2.748, 7.011, 17.578], [9.646, 9.865, 16.696], [2.21, 4.058, 12.524], [9.115, 7.921, 20.032], [9.664, 8.311, 13.622], [5.467, 5.083, 13.381], [6.239, 1.474, 15.806], [0.571, 8.291, 14.653], [0.011, 0.595, 12.125], [8.95, 9.92, 13.782], [3.162, 6.173, 16.062], [10.385, 5.172, 13.472], [4.705, 3.174, 13.177], [3.924, 0.135, 18.267], [5.173, 8.909, 14.177], [9.114, 2.713, 20.069], [3.663, 3.439, 16.348], [7.975, 4.376, 14.392], [8.802, 3.068, 15.228], [5.395, 2.757, 16.688], [5.992, 7.582, 12.793], [0.628, 9.658, 15.809], [2.113, 2.735, 20.126]]}, "structure_after_r2SCAN": {"cell_angstrom": [10.5, 10.5, 29.0], "elements": "O Si O Si O O Si Si O Si O Si O O O O Si O O O O Si Si O O O Si O O O O O Si O O O O Si O O O O Si O O Si Si Si O O O Si O O Si O O O O O O Si Si O O O O O Si Si Si Si O O O O O Hf O Hf O Hf O O O O Hf O O O Hf O O O Hf Hf O O O O O Hf O O O Hf O O O O O Hf Hf Hf Hf Hf Hf O O Hf O O O O Hf Hf O Hf O O Hf O Hf O O O O Hf Hf Hf O O O O O O O O O Ge O Ge O O O Ge O Po O Po O Ge O Ge O O Ge O", "tags": "110001111000001110101000011001101010100010010100000011001001111111111100121211121111221212211211111221221222122112122122212212122222111122121211111111111111111111111111", "positions_angstrom": [[6.257, 1.716, 14.105], [10.261, 0.566, 13.669], [5.775, 4.204, 5.391], [0.482, 7.724, 6.035], [7.397, 4.171, 7.401], [2.682, 3.639, 9.836], [6.964, 1.254, 10.465], [6.454, 5.937, 12.334], [10.116, 7.837, 12.026], [7.151, 4.893, 5.954], [1.87, 5.605, 8.27], [2.647, 4.184, 8.28], [4.549, 8.046, 6.292], [10.038, 4.964, 7.266], [6.856, 2.534, 9.468], [7.185, 7.848, 9.759], [5.759, 7.003, 9.752], [0.224, 9.252, 5.49], [8.278, 1.604, 11.384], [6.677, 8.81, 7.405], [1.063, 0.322, 14.565], [1.114, 0.074, 5.943], [10.056, 5.0, 5.635], [2.691, 8.866, 8.196], [0.391, 0.531, 7.311], [1.72, 6.256, 11.903], [1.632, 5.289, 13.197], [0.072, 7.45, 7.61], [1.223, 1.496, 5.162], [10.452, 6.256, 9.868], [3.559, 10.205, 10.183], [8.544, 4.627, 5.13], [3.083, 8.724, 9.743], [0.797, 4.043, 5.154], [3.782, 2.66, 14.857], [3.434, 2.932, 5.446], [7.018, 10.384, 9.617], [5.918, 7.465, 6.924], [4.088, 4.281, 7.545], [10.306, 6.548, 5.152], [0.924, 2.638, 18.338], [8.363, 1.619, 7.496], [0.286, 5.98, 8.291], [0.472, 2.806, 11.104], [2.669, 10.062, 5.996], [0.709, 7.159, 11.043], [9.507, 0.617, 8.118], [7.537, 9.067, 8.751], [5.611, 6.534, 8.216], [2.092, 7.518, 5.983], [8.942, 9.605, 8.223], [4.738, 3.371, 6.349], [9.826, 2.115, 13.854], [9.961, 1.111, 9.552], [7.131, 2.637, 7.886], [1.788, 3.089, 7.408], [1.7, 8.284, 10.427], [5.706, 2.26, 7.119], [6.842, 6.506, 5.987], [2.625, 4.423, 16.624], [5.562, 1.163, 11.32], [9.912, 1.546, 11.08], [8.951, 5.442, 13.685], [8.841, 6.931, 14.366], [3.034, 1.726, 11.652], [5.922, 5.795, 10.794], [8.007, 0.147, 18.338], [4.378, 7.798, 10.078], [4.064, 0.449, 11.497], [2.08, 3.013, 11.227], [1.808, 2.898, 5.77], [3.081, 8.616, 6.63], [8.324, 1.586, 15.915], [2.686, 8.796, 23.943], [9.605, 5.202, 20.292], [6.186, 8.794, 23.939], [7.767, 8.094, 18.515], [0.985, 6.779, 19.843], [0.832, 5.324, 18.457], [4.437, 2.397, 23.505], [6.031, 2.534, 19.803], [4.278, 1.376, 19.712], [4.892, 5.06, 15.922], [6.158, 10.269, 16.251], [4.439, 3.866, 22.114], [7.938, 3.865, 22.123], [6.409, 4.036, 18.466], [2.695, 6.353, 23.887], [2.62, 5.248, 20.302], [0.936, 3.869, 22.126], [7.936, 2.392, 23.51], [2.494, 5.81, 14.417], [6.234, -0.035, 20.222], [9.686, 6.352, 23.894], [4.355, 6.382, 19.801], [0.958, 1.424, 19.917], [5.085, 7.97, 18.829], [3.724, 2.449, 17.87], [4.485, 4.774, 18.58], [2.69, 3.545, 23.935], [7.94, 1.14, 21.923], [6.279, 9.554, 18.339], [4.444, 6.394, 21.929], [0.928, 1.143, 21.928], [10.014, 3.793, 16.482], [6.189, 4.984, 22.411], [0.934, 9.115, 22.129], [7.939, 6.393, 21.932], [8.024, 2.813, 18.339], [4.435, 9.114, 22.122], [9.684, 3.544, 23.943], [9.755, 3.919, 18.501], [2.445, 3.997, 18.647], [4.438, 7.646, 23.516], [3.018, 8.891, 18.405], [0.936, 7.648, 23.522], [9.686, 4.984, 22.419], [2.557, -0.009, 20.068], [6.187, 1.1, 23.875], [7.936, 7.645, 23.519], [4.435, 1.14, 21.923], [9.833, -0.006, 20.162], [7.938, 9.112, 22.125], [6.188, 6.35, 23.888], [9.544, 9.186, 18.604], [0.935, 2.396, 23.513], [7.998, 5.29, 18.224], [6.187, 10.228, 22.406], [0.938, 6.395, 21.937], [9.684, 8.796, 23.947], [2.685, 10.232, 22.412], [6.184, 3.542, 23.936], [8.094, 6.508, 19.816], [2.812, 7.696, 20.1], [8.039, 5.583, 12.33], [4.25, 7.696, 15.1], [2.684, 1.104, 23.88], [9.684, 10.232, 22.413], [7.946, 1.46, 19.828], [2.689, 4.985, 22.413], [0.98, 8.441, 18.588], [9.682, 1.102, 23.886], [2.51, 9.684, 16.633], [6.279, 5.462, 20.227], [4.133, 9.988, 12.794], [3.095, 6.981, 17.423], [10.11, 9.757, 16.774], [2.342, 3.929, 12.556], [9.682, 7.733, 20.112], [9.886, 8.194, 13.747], [5.654, 4.89, 13.278], [6.623, 1.407, 15.833], [0.823, 8.139, 14.733], [0.076, 0.468, 12.066], [9.189, 9.812, 13.878], [3.397, 6.061, 15.958], [10.528, 5.082, 13.452], [4.911, 2.994, 13.267], [4.448, -0.072, 18.335], [5.398, 8.869, 14.112], [9.706, 2.527, 20.144], [4.156, 3.448, 16.414], [8.24, 4.25, 14.503], [9.181, 2.967, 15.266], [5.942, 2.831, 16.685], [6.147, 7.476, 12.791], [1.033, 9.562, 15.803], [2.681, 2.563, 20.204]]}, "run_times": ["melt and quench of 2 cells with the learned potential PET-MAD, 64 runs (168 atoms): 3,401 to 5,595 s each on 4 vCPUs (AMD EPYC, Intel Xeon).", "r²SCAN relaxation, 128 runs (168 atoms): 415 to 2,333 s each on 16 vCPUs (AMD EPYC, Intel Xeon).", "HSE06 single point, 4 runs (168 atoms): 967 to 1,011 s each on 16 vCPUs (AMD EPYC)."]}